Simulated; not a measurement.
{"formula": "Y4Sn2Ge", "space_group": "C2/m", "property": "relaxed structure and formation energy", "method": {"name": "r²SCAN", "program": "dft", "known_error": "On alloys and other crystals with few anions or none in our tests, it missed measured formation enthalpies by 0.05 eV per atom and volumes by 1.5% on average. Its competing phases and elements may have used any of our builds. Put on one zero, their energies agreed within 0.13 meV per atom in nine of ten, but about one magnetic run in fifty ended in another state."}, "notes": ["A learned potential took the relaxation's first steps, and DFT finished it. No distortion of lower symmetry was looked for, except any that an order of spins or orbitals brings, so the crystal may be unstable against one.", "The values with spin–orbit coupling rest on a further run, with no atom moved and the spins started along c. All the others leave it out.", "The hull is built from a list of measured and predicted phases of these elements, in the same method. Most of those were relaxed by a learned potential and then loosely by DFT, which in a few left the potential's cell as it was.", "In our tests the cohesive energies of 22 transition metals missed by 0.4 eV per atom on average, and a compound carries its elements' errors in proportion.", "The states at the Fermi level are averaged over about 0.1 eV.", "A label such as Y1 counts that element's sites, in the structure's order.", "The formation energy is relative to hcp Y (ferromagnetic in r²SCAN, unlike the real metal; the moments lower that metal by about 40 meV per Y atom), grey Sn and diamond Ge.", "Our list of phases has no other structure of this formula, so none was compared.", "r²SCAN puts grey tin, the reference for Sn, about 0.1 eV per atom too far below white tin, the metal (against the real difference in Mehl et al., arXiv:2010.07168). So a metal's formation energy can be about 0.1 eV too high for each Sn atom, as our fit to measured intermetallics also finds, with a wide scatter. That changes its energy above the hull only where elemental Sn is a competing phase."], "caution": "Some of these results are doubtful; see the notes after them.", "values": {"formation_energy_eV_per_atom": -0.835, "energy_above_hull_meV_per_atom": 94, "cohesive_energy_eV_per_atom": 4.68, "band_gap_eV": 0.0, "states_at_fermi_level_per_eV_per_atom": 0.48, "unenhanced_sommerfeld_coefficient_mJ_per_K2_per_mol_of_atoms": 1.13, "density_g_per_cm3": 5.69, "volume_Å3_per_atom": 27.73, "magnetic_order": "ferromagnetic", "kind_of_order_is_decided_in_this_method": false, "net_moment_μB_per_formula_unit": 1.69, "formation_energy_with_spin_orbit_eV_per_atom": -0.836, "band_gap_with_spin_orbit_eV": 0.0, "states_at_fermi_level_with_spin_orbit_per_eV_per_atom": 0.49, "dimensions_of_bonding": 3, "is_polar": false, "nearest_neighbours_Å": {"Y–Ge": 2.83, "Sn–Sn": 3.01}, "neighbours": {"Y1": "1 Ge at 2.83 Å, 5 Sn (2 at 3.20, 1 at 3.33 and 2 at 3.36 Å) and 1 Y at 3.63 Å", "Y2": "2 Ge at 2.89 Å, 3 Sn (2 at 3.12 and 1 at 3.38 Å) and 3 Y (2 at 3.50 and 1 at 3.55 Å)", "Sn": "1 Sn at 3.01 Å and 8 Y at 3.12 to 3.38 Å", "Ge": "6 Y (2 at 2.83 and 4 at 2.89 Å) [octahedron, angles 76 to 104°]"}, "shortest_distances_of_other_pairs_Å": {"Sn–Ge": 3.6}, "lowest_mixture_of_other_formulas": [{"formula": "Y4Sn3", "space_group": "I-43d", "share_of_atoms": 0.667, "formation_energy_eV_per_atom": -0.887, "structure_is_by_analogy": true}, {"formula": "Y4Ge3", "space_group": "I-43d", "share_of_atoms": 0.333, "formation_energy_eV_per_atom": -1.013, "structure_is_by_analogy": true}], "energy_above_that_mixture_meV_per_atom": 94}, "structure": {"cell": {"a": 11.536, "b": 4.563, "c": 8.657, "beta": 121.57}, "sites": [["Y", "4i", 0.0842, 0, 0.3718], ["Y", "4i", 0.3242, 0, 0.924], ["Sn", "4i", 0.3579, 0, 0.3364], ["Ge", "2a", 0, 0, 0]], "relaxed_in": "r²SCAN", "before_relaxation": {"source": "a calculated one from the Alexandria database", "space_group": "C2/m", "cell": {"a": 11.525, "b": 4.61, "c": 8.697, "beta": 122.55}, "sites": [["Y", "4i", 0.0821, 0, 0.3726], ["Y", "4i", 0.326, 0, 0.9304], ["Sn", "4i", 0.3538, 0, 0.3346], ["Ge", "2a", 0, 0, 0]]}}, "notes_on_the_results": {"notes": ["A rougher run with slight opposed spins ended close enough in energy to parallel spins that those may not be the lowest, so the kind of order isn't decided.", "DFT often gives a metal weak moments that the real one lacks, so this one's may not be real."]}, "run_times": {"relaxation_and_ground_state": ["The learned potential PET-MAD, first guess at the structure, which DFT may not use (7 atoms): 11 s on 4 vCPUs (AMD EPYC).", "r²SCAN single point, 7 runs (7 atoms): from 12 s (180 k-points, light settings) to 54 s (180 k-points, spin-polarised, light settings) on 4 vCPUs, summing to 2.7 min.", "r²SCAN single point, 14 runs: from 10 s (14 atoms, 90 k-points, spin-polarised, light settings) to 38 s (28 atoms, 48 k-points, spin-polarised, light settings) on 16 vCPUs, summing to 4.8 min.", "r²SCAN relaxation, 2 runs (7 atoms, 200 k-points): 10 s (6 steps) and 13 s (spin-polarised, 5 steps) on 16 vCPUs (AMD EPYC).", "r²SCAN single point with band energies (7 atoms, 450 k-points, bands at 315 k-points, spin-polarised): 32 s on 16 vCPUs (AMD EPYC).", "r²SCAN single point with density of states (7 atoms, 108 k-points, 864-point k-mesh for the density of states, spin-polarised): 13 s on 16 vCPUs (AMD EPYC).", "r²SCAN+SOC single point with density of states (7 atoms, 108 k-points, 864-point k-mesh for the density of states): 40 s on 16 vCPUs (AMD EPYC).", "Together these used 1.9 vCPU-hours."]}}